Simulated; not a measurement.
{"formula": "LaMg6In4", "space_group": "P-6m2", "property": "plasma frequency and Fermi velocity", "method": {"name": "r²SCAN", "program": "The DFT code and BoltzTraP2 26.3.1", "known_error": "In our tests on 28 metals, its plasma frequencies missed the measured ones by 13% in the median and were mostly too high, most of all in the magnets Fe and FeSn, at 1.7 and 2.6 times the measured."}, "notes": ["BoltzTraP2 interpolated the bands from 450 irreducible k-points. The sums over the Fermi surface are at 300 K, without spin–orbit coupling. The plasma frequency is Drude's, unscreened. All electrons are taken to have one mean free path λ, which isn't calculated. Correlations that make electrons heavier are left out."], "values": {"plasma_frequency_eV": 3.52, "rms_fermi_velocity_1e5_m_per_s": 6.16, "resistivity_times_mean_free_path_1e-16_ohm_m2": 25.6, "lowest_plasma_frequency_eV": 3.46, "highest_plasma_frequency_eV": 3.63, "resistivity_times_mean_free_path_along_best_axis_1e-16_ohm_m2": 22.1, "resistivity_times_mean_free_path_along_worst_axis_1e-16_ohm_m2": 27.7}, "structure": {"cell": {"a": 8.254, "c": 4.594}, "sites": [["La", "1a", 0, 0, 0], ["Mg", "3j", 0.5342, 0.4658, 0], ["Mg", "3k", 0.2065, 0.7935, 0.5], ["In", "1c", "1/3", "2/3", 0], ["In", "3k", 0.8055, 0.1945, 0.5]], "relaxed_in": "r²SCAN", "starting_structure": "a calculated one from the Alexandria database"}, "ground_state": {"method": "r²SCAN", "program": "dft", "energy_above_hull_meV_per_atom": 41, "magnetic_order": "none"}, "notes_on_the_results": {"notes": ["The plasma frequency is 3.46 eV in the ab plane and 3.63 along c, with a root mean square of 3.52. On their own k-mesh, these sums have 0.31 states per eV and atom at the Fermi level.", "The resistivity times λ is 27.7 × 10⁻¹⁶ Ω m² in the ab plane and 22.1 along c, with a harmonic mean of 25.6."]}, "run_times": {"this_property": ["r²SCAN single point with band energies (11 atoms, 225 k-points, bands at 42 k-points): 22 s on 4 vCPUs (AMD EPYC).", "r²SCAN single point with band energies, 6 runs (11 atoms, 225 k-points): from 12 s (bands at 80 k-points) to 30 s (bands at 320 k-points) on 16 vCPUs (AMD EPYC), summing to 2.1 min.", "BoltzTraP2, band interpolation and Boltzmann transport, 4 runs (11 atoms, 8 bands): from 6 s (176 irreducible k-points) to 9 s (450 irreducible k-points) on 4 vCPUs (AMD EPYC), summing to 30 s.", "Together these used 38 vCPU-minutes."]}}